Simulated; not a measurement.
{"formula": "Rb2Ag2PuS4", "space_group": "C2/m", "property": "effective masses", "method": {"name": "r²SCAN+rVV10 without spin–orbit coupling or phonons, as the bare bands' conductivity masses, averaged over each edge's carriers at 300 K", "program": "Our DFT code and BoltzTraP2 26.3.1", "known_error": "We have no test on magnets or on bands as narrow as its electrons', whose masses depend strongly on the functional, and whose real carriers often hop as small polarons."}, "notes": ["A carrier's mass is the harmonic mean over directions.", "The distance to the next band is the least at one k-point, among the states within 0.1 eV of the edge.", "The moments are held in their order, which a real crystal may have lost at 300 K. Another order, even of nearly the same energy, can halve or double a heavy mass.", "Values are capped at 50 mₑ. A heavier mass is only rough, and the interpolation's noise can make it far too light.", "In reality an actinide's 5f bands are much changed by spin–orbit coupling and by correlation, which are left out, so the figures for any edge that is made of them are only a rough guide.", "The remaining notes are on the crystal's structure and ground state.", "A partly filled 5f shell has several states in r²SCAN, and a calculation can end in one that is up to 0.1 eV per atom above the lowest, with another gap and another ranking of the magnetic orders.", "r²SCAN puts the filled 5f levels of plutonium too high and the empty ones too low, so the real gap may be much wider than r²SCAN's.", "With spin–orbit coupling a gap in r²SCAN+rVV10 is usually too narrow, so it needn't be nearer the real one than the gap without.", "r²SCAN+rVV10 can choose the wrong magnetic order, or give one to a crystal that really has none."], "caution": "Some of these results are doubtful; see the notes after them.", "structure": {"cell": {"a": 14.951, "b": 4.115, "c": 7.789, "beta": 109.85}, "sites": [["Rb", "4i", 0.1348, 0, 0.5667], ["Ag", "4i", 0.3199, 0, 0.0201], ["Pu", "2a", 0, 0, 0], ["S", "4i", 0.1903, 0, 0.1864], ["S", "4i", 0.4896, 0, 0.2283]], "relaxed_in": "r²SCAN+rVV10", "starting_structure": "a calculated one from the Alexandria database"}, "values": {"electron_mass_mₑ": 7.1, "electron_masses_by_direction_mₑ": {"along b": 2.9, "along a": 14, "normal to the ab plane": "over 50"}, "electron_density_of_states_mass_mₑ": 8.4, "effective_density_of_conduction_states_at_300_K_per_cm3": 6.1e+20, "distance_to_the_next_conduction_band_of_its_spin_eV": 0.1, "hole_mass_mₑ": 2.1, "hole_masses_by_direction_mₑ": {"along b": 0.86, "along a": 3.5, "normal to the ab plane": "over 50"}, "hole_density_of_states_mass_mₑ": 4.9, "effective_density_of_valence_states_at_300_K_per_cm3": 2.7e+20, "distance_to_the_next_valence_band_of_its_spin_eV": 0.0}, "ground_state": {"method": "r²SCAN+rVV10", "program": "our DFT code", "energy_above_hull_meV_per_atom": 0, "magnetic_order": "antiferromagnetic", "kind_of_order_is_decided_in_this_method": false}, "repeats": [{"of": "a calculation of effective masses", "report": ["Carrier masses, on the structure that our DFT code relaxed, by BoltzTraP2 on VASP's bands in r²SCAN+rVV10 without spin–orbit coupling, whose gap is 0.55 eV. They are averaged over the carriers in all of a band edge's valleys at 300 K, with one relaxation time.", "Electrons: 3.09 mₑ along b, 15.5 along a and 81000 normal to the ab plane, with a harmonic mean of 7.73. Their density-of-states mass, with all bands and valleys, is 8.65 mₑ. At the edge's own wavevector, the next band of its spin lies 0.14 eV higher. Among the states within 0.1 eV of the edge, that vertical distance falls to about 0.09 eV.", "Holes: 0.95 mₑ along b, 2.62 along a and 470 normal to the ab plane, with a harmonic mean of 2.09. Their density-of-states mass, with all bands and valleys, is 5.05 mₑ. At the edge's own wavevector, the next band of its spin lies 0.01 eV lower. Among the states within 0.1 eV of the edge, that vertical distance falls to zero.", "A mass over 50 mₑ is only rough, and the interpolation's noise can make it far too light.", "The magnetic cell is twice as large as the crystal's primitive cell. That folds the bands, so the next band can be the same one, brought from another wavevector.", "Each run chooses its own uniform k-mesh, which here has 120 points, so part of any difference from another run may be the mesh's.", "In reality an actinide's 5f bands are much changed by spin–orbit coupling and by correlation, which are left out, so the figures for any edge that is made of them are only a rough guide."], "run_times": {"this_calculation": ["BoltzTraP2, band interpolation and Boltzmann transport (18 atoms, 18 bands, 536 irreducible k-points): 22 s on 4 vCPUs (Intel Xeon)."]}}], "notes_on_the_results": {"notes": ["Electrons: 2.85 mₑ along b, 13.9 along a and 74000 normal to the ab plane, with a harmonic mean of 7.09. Their density-of-states mass, with all bands and valleys, is 8.39 mₑ. At the edge's own wavevector, the next band of its spin lies 0.15 eV higher. Among the states within 0.1 eV of the edge, that vertical distance falls to about 0.10 eV.", "Holes: 0.86 mₑ along b, 3.47 along a and 450 normal to the ab plane, with a harmonic mean of 2.07. Their density-of-states mass, with all bands and valleys, is 4.91 mₑ. At the edge's own wavevector, the next band of its spin lies 0.02 eV lower. Among the states within 0.1 eV of the edge, that vertical distance falls to zero.", "The gap of these bands, 0.51 eV, is well under HSE06's, 1.19, so their edges may be other states than the real ones, or have other shapes.", "The magnetic cell is twice as large as the crystal's primitive cell. That folds the bands, so the next band can be the same one, brought from another wavevector.", "The remaining notes are on the crystal's structure and ground state.", "The ground state's moments on plutonium are the spins alone, without the orbital moments that spin–orbit coupling brings. The real moments on plutonium, and their order, may be quite different, or they may vanish.", "The magnetic order is undecided, since the lowest states are too close to rank with confidence."]}, "run_times": {"this_property": ["Our DFT code, r²SCAN+rVV10 single point with band energies, 7 runs (18 atoms, 108 k-points, spin-polarised): from 1.9 min (bands at 1 k-point) to 3.8 min (bands at 320 k-points) on 16 vCPUs, summing to 19 min.", "BoltzTraP2, band interpolation and Boltzmann transport (18 atoms, 18 bands, 613 irreducible k-points): 22 s on 4 vCPUs (AMD EPYC).", "Together these used 5.1 vCPU-hours."]}}